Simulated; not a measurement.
{"formula": "TiPdAu4", "space_group": "C2/m", "property": "Bader charges", "method": {"name": "r²SCAN, with Bader's analysis of the density", "program": "our DFT code", "known_error": "In our tests on over 100 crystals, our DFT code's and VASP's mean charges of an element differed by 0.01 e in the median, and by about 0.3 e at most, in perchlorates, where our DFT code's match a calculation with all the electrons."}, "notes": ["Sites are numbered by element in the order of the structure's list, and are given only where an element's atoms differ by 0.05 e or more.", "A Bader charge is not an oxidation state: in a salt it's usually smaller, and in an alloy it also counts how the atoms share the space.", "Our own script averages the atoms' charges, and gives any maximum of the density on a bond between two like atoms of a non-metal or metalloid to those atoms.", "Electrons between the atoms, as in an electride, count as an atom's unless the density has a maximum there.", "The values leave out spin–orbit coupling."], "values": {"mean_charges_e": {"Ti": 1.6, "Pd": -0.13, "Au": -0.37}, "charges_of_unlike_sites_e": {"Au1": -0.45, "Au2": -0.28}, "mean_basin_volumes_Å3": {"Ti": 10.0, "Pd": 16.0, "Au": 18.4}}, "structure": {"cell": {"a": 4.977, "b": 8.609, "c": 4.977, "beta": 111.18}, "sites": [["Ti", "2a", 0, 0, 0], ["Pd", "2d", 0, 0.5, 0.5], ["Au", "4g", 0, 0.3345, 0], ["Au", "4h", 0, 0.1614, 0.5]], "relaxed_in": "r²SCAN", "starting_structure": "a calculated one from the Alexandria database"}, "ground_state": {"method": "r²SCAN", "program": "our DFT code", "energy_above_hull_meV_per_atom": 44, "magnetic_order": "none"}, "run_times": {"this_property": ["Our DFT code, r²SCAN single point with Bader charges (6 atoms, 864 k-points): 26 s on 4 vCPUs (AMD EPYC)."]}}